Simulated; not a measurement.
{"formula": "Fr3FeF6", "space_group": "Fm-3m", "property": "refractive index and optical absorption", "method": {"name": "r²SCAN+U by independent particles, moved to HSE06's gap, without excitons, local fields, phonons or spin–orbit coupling", "program": "dft", "known_error": "We have no test on magnets, and in our tests on 54 other crystals with direct gaps over 1.2 eV, it missed the refractive index measured below the gap by 3% on average."}, "notes": ["In a magnet one shift for all transitions is crude, and those within an ion's own shell, which colour many such crystals, are missing.", "Spin–orbit coupling, which is left out, narrows the band gap by an estimated 0.10 eV, and may move the onsets by as much.", "The onsets share the error of HSE06's gap. In our tests on 44 magnetic insulators of 3d metals, HSE06 missed the measured gap, mostly an edge of absorption, by 0.7 eV on average, and was usually too wide.", "The remaining notes are on the crystal's structure and ground state.", "Nearly all the compounds of Fr from which the hull is built are copies of like elements' compounds, so a missing competing phase is likelier than usual.", "In our tests on five chlorides and bromides, the gap in r²SCAN with a U was up to 1.5 eV too narrow. We have tested no fluoride, whose gap may be several eV too narrow.", "r²SCAN+U can choose the wrong magnetic order, or give one to a crystal that really has none."], "values": {"refractive_index_at_long_wavelengths": 1.57, "electronic_permittivity": 2.46, "refractive_index_at_589_nm": 1.58, "abbe_number": 63, "onset_of_direct_absorption_at_1_per_μm_eV": 6.29, "onset_above_band_gap_eV": 1.0, "onset_of_direct_absorption_at_10_per_μm_eV": 6.33, "direct_absorption_at_589_nm_per_μm": 0, "efficiency_of_an_ideal_solar_cell_0.5_μm_thick_by_direct_absorption_percent": 0.0}, "structure": {"cell": {"a": 9.639}, "sites": [["Fr", "4a", 0, 0, 0], ["Fr", "8c", 0.25, 0.25, 0.25], ["Fe", "4b", 0.5, 0.5, 0.5], ["F", "24e", 0.298, 0, 0]], "relaxed_in": "r²SCAN+U (U = 2.5 eV on Fe)", "starting_structure": "a guess, made by putting other elements into another crystal's structure, with its cell estimated from like compounds, by learned potentials and a fit to DFT's volumes"}, "ground_state": {"method": "r²SCAN+U", "program": "dft", "energy_above_hull_meV_per_atom": 0, "magnetic_order": "antiferromagnetic"}, "notes_on_the_results": {"notes": ["Every transition is moved up by 1.31 eV, which makes the least direct gap 5.29 eV, as in HSE06. That is also its band gap.", "The transition across r²SCAN+U's least direct gap is forbidden or nearly so: its Kane energy 2|p|²/m is under 0.01 eV. No transition at that point up to 3.0 eV higher has a mean Kane energy of 1 eV.", "Direct absorption that is under 1 per μm, but can still matter in a thick piece, begins at the least direct gap of 5.29 eV.", "Up to 12 eV, the mean ε₂, smoothed by 0.1 eV, has peaks of 1.4 at 6.8 eV, 1.8 at 7.6 eV, 1.5 at 8.7 eV and 2.2 at 11.1 eV."]}, "run_times": {"this_property": ["HSE06 single point with band energies (20 atoms, 16 k-points, bands at 1 k-point, spin-polarised): 24 s on 32 vCPUs (Intel Xeon).", "r²SCAN+U single point with independent-particle optics, 2 runs (20 atoms, 108 k-points, spin-polarised): 15 s (1 k-point for the optics, 53 empty bands) and 12 min (94 empty bands, k·p interpolation between the k-points) on 16 vCPUs.", "Together these used 3.4 vCPU-hours."]}}